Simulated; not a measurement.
{"formula": "Cs3Ca2I7", "space_group": "I4/mmm", "property": "orbital make-up of the electronic states", "method": {"name": "r²SCAN+rVV10, with Löwdin's projections of the states", "program": "our DFT code", "known_error": "In our tests on 61 crystals, our DFT code and VASP agreed within 0.05 eV on a centre and 1 point on a share nine times in ten, but another choice of orbitals often changes a share by 10 to 60% of itself, and typically moves a centre by 0.1 eV, or by 0.3 for an early metal's d and 0.7 for a metal's p."}, "notes": ["Our DFT code projects the states on free atoms' orbitals, made orthogonal by Löwdin's method, and our own script averages over energy, so counts and shares are approximate.", "A shell's centre is the mean energy of the middle 80% of its filled states, over all its element's atoms, and its marks are the means around their 10% and 90% points. Its count includes its share of the bonds, so a formally empty shell has one too.", "Energies are from the valence-band top, and states are counted down to −17 eV. A shell may have gaps between its marks, so its centre is a mean and needn't be a level. Weight in a distant band can pull a mark far out, and the centre too.", "The shares of the highest filled and the lowest empty state are means over any states that are degenerate with them. Those within 0.3 eV can differ, since a flatter band nearby can outweigh that state.", "The rest of the states lies in shells that aren't named, such as most elements' outer s, or in no orbital, as between the atoms. Most metals' empty p shells aren't projected on, so their neighbours' counts and shares take in part of that weight.", "The empty d shell of Ca is projected on for the shares, and not for the counts.", "The empty d shell of Cs isn't projected on, so the other atoms' shares take in part of that weight.", "The d shell of Ca is wide enough to take in part of the neighbours' states, so its weight in the filled states can be too high.", "These states are calculated without spin–orbit coupling, which would split Cs 5p and I 5p.", "The remaining notes are on the crystal's structure and ground state.", "The gap of a halide in r²SCAN+rVV10 is typically 25 to 35% too narrow, by our tests.", "With spin–orbit coupling a gap in r²SCAN+rVV10 is usually too narrow, so it needn't be nearer the real one than the gap without."], "values": {"filled_shells": {"Cs 5p": {"electrons_per_atom": 6.0, "centre_eV": -7.37, "lower_mark_eV": -7.5, "upper_mark_eV": -7.3}, "I 5p": {"electrons_per_atom": 5.7, "centre_eV": -1.08, "lower_mark_eV": -2.1, "upper_mark_eV": -0.3}}, "shares_within_0.3_eV_of_the_valence_band_top_percent": {"I 5p": 99, "the rest": 1}, "shares_within_0.3_eV_of_the_conduction_band_bottom_percent": {"Ca 3d": 82, "I 5p": 1, "the rest": 17}, "shares_of_the_highest_filled_state_percent": {"I 5p": 100}, "shares_of_the_lowest_empty_state_percent": {"Ca 3d": 82, "the rest": 18}}, "structure": {"cell": {"a": 6.083, "c": 31.029}, "sites": [["Cs", "2a", 0, 0, 0], ["Cs", "4e", 0, 0, 0.1796], ["Ca", "4e", 0, 0, 0.3996], ["I", "2b", 0, 0, 0.5], ["I", "4e", 0, 0, 0.3011], ["I", "8g", 0, 0.5, 0.0947]], "relaxed_in": "r²SCAN+rVV10", "starting_structure": "a calculated one from the Alexandria database"}, "ground_state": {"method": "r²SCAN+rVV10", "program": "our DFT code", "energy_above_hull_meV_per_atom": 25, "magnetic_order": "none"}, "notes_on_the_results": {"notes": ["The highest energy at which Cs 5p holds most of the states is −7.28 eV, and the next band begins 4.10 eV above that."]}, "run_times": {"this_property": ["Our DFT code, r²SCAN+rVV10 single point with density of states, 2 runs (12 atoms, 5×5×5 k-mesh, 10×10×10 k-mesh for the density of states): 31 to 88 s each on 16 vCPUs.", "Of these, the runs added for the analysis of the shells (methods run: r²SCAN+rVV10) used 8.3 vCPU-minutes.", "Of these, the runs added for the analysis of the band edges (methods run: r²SCAN+rVV10) used 23 vCPU-minutes.", "A calculation may also rest on runs that weren't added for it."]}}